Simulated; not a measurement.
{"formula": "Nd2Te4O11", "space_group": "C2/c", "property": "elastic stiffness", "method": {"name": "r²SCAN, from the stresses under strains of about 1% with the atoms relaxed, at 0 K", "program": "our DFT code", "known_error": "In our tests of r²SCAN on semiconductors and insulators without moments, the bulk modulus was typically 6% from the measured one (167 crystals), and the shear modulus 4%, mostly too high (57)."}, "notes": ["The constants are the independent ones, in Voigt's notation, with x along a and y in the plane of a and b.", "The first three moduli are a polycrystal's, as Hill's means of Reuss's and Voigt's bounds, and they give the sound speeds and the Debye temperature. The hydrostatic bulk modulus is a single crystal's, in the limit of zero pressure. The minimum conductivity is Cahill's estimate of what vibrations alone would carry in the same solid fully disordered, at high temperature, and isn't the crystal's.", "An elastically stable crystal can still have unstable vibrations.", "With 4f held in the core, any softening from those electrons' order or their response to a strain is left out. In our tests on 19 such crystals of trivalent lanthanides, eight of them elements, the bulk modulus was typically 4% from the measured one.", "The values leave out spin–orbit coupling.", "The remaining notes are on the crystal's structure and ground state.", "Nd is calculated as trivalent, with its 4f electrons held in the core, so their moment and levels are left out. Its PAW file is pslibrary's, regenerated with an added f projector that was set by agreement with VASP.", "The gap in r²SCAN is usually too narrow, but the 4f levels that are left out, above all Pr's and Tb's, can really lie inside a wide gap, and make the real one narrower still.", "The ground state's values with spin–orbit coupling are our DFT code's without it, plus the changes that VASP finds in r²SCAN, since our DFT code can't add it with our PAW files that hold 4f electrons in the core."], "values": {"bulk_modulus_GPa": 54.6, "shear_modulus_GPa": 36.2, "young_modulus_GPa": 88.9, "poisson_ratio": 0.23, "elastically_stable": true, "elastic_constants_GPa": {"C11": 149, "C12": 33.5, "C13": 35.2, "C22": 99.3, "C23": 40.1, "C33": 72.3, "C44": 37.1, "C55": 41.7, "C66": 45.2, "C15": -17.1, "C25": -10.7, "C35": -19.3, "C46": -9.7}, "density_g_per_cm3": 6.15, "hydrostatic_bulk_modulus_GPa": 49.5, "bulk_modulus_bounds_GPa": [49.5, 59.8], "shear_modulus_bounds_GPa": [33.4, 38.9], "universal_anisotropy_index": 1.0, "bulk_over_shear_modulus": 1.51, "young_moduli_along_x_y_z_GPa": [128, 75.6, 48.5], "linear_compressibilities_along_x_y_z_per_TPa": [3.83, 5.09, 11.3], "longitudinal_sound_speed_km_per_s": 4.09, "transverse_sound_speed_km_per_s": 2.43, "mean_sound_speed_km_per_s": 2.69, "debye_temperature_K": 321, "minimum_lattice_thermal_conductivity_W_per_m_K": 0.8}, "structure": {"cell": {"a": 12.683, "b": 5.252, "c": 16.409, "beta": 105.47}, "sites": [["Nd", "8f", 0.1178, 0.2455, 0.0373], ["Te", "8f", 0.1189, 0.225, 0.7006], ["Te", "8f", 0.1314, 0.2202, 0.3731], ["O", "4e", 0, 0.6519, 0.25], ["O", "8f", 0.0251, 0.0929, 0.5998], ["O", "8f", 0.0728, 0.3789, 0.4535], ["O", "8f", 0.1458, 0.4489, 0.1708], ["O", "8f", 0.2075, 0.0399, 0.943], ["O", "8f", 0.252, 0.4322, 0.3729]], "relaxed_in": "r²SCAN", "starting_structure": "a measured one from the Crystallography Open Database"}, "ground_state": {"method": "r²SCAN", "program": "our DFT code", "energy_above_hull_meV_per_atom": 0, "magnetic_order_without_4f_moments": "none"}, "run_times": {"this_property": ["Our DFT code, r²SCAN relaxation in a fixed cell for the elastic constants, 9 runs (34 atoms, 36 k-points): from 30 s (3 steps) to 55 s (7 steps) on 16 vCPUs, summing to 6.2 min."]}}